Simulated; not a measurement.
{"step": "MoH2Cp2* → MoH2(Cp)* + (Cp)*", "abbreviations": {"Cp": "cyclopentadienyl, C5H5"}, "face": "Mo(321)", "about": "Part of a network of reactions for the thermal atomic layer deposition of Mo on itself. The slab was cut from the crystal at rev-vdW-DF2's lattice (a = 3.149 Å), and is 8.2 Å thick, with its lowest 45% of atoms held. It has narrow (110) terraces, between close-packed steps. In rev-vdW-DF2's tests of this slab with Cl, CO and an adatom, a finer k-mesh than the energies' moved an energy of adsorption by up to 0.02 eV (0.9%), a wider cell (where the site was the same) by 0.010 eV (0.5%), and more held layers by 0.007 eV (0.4%), where the percentages are of those energies' mean size.", "method": "Plane-wave PAW DFT in our DFT code. rev-vdW-DF2 made the structures and vibrations, from starts that learned potentials proposed, and r²SCAN+rVV10, optB88-vdW and RPBE are single points on those structures. optB88-vdW is close kin to rev-vdW-DF2, so their agreement shows little, and RPBE has no dispersion, so it binds large fragments too weakly. A star marks what is adsorbed. Each fragment is alone in its cell on a clean face, where a film that grows is crowded and rough. Energies are electronic, with no zero-point energy unless they say so. The slab is Mo99, with its lowest 45 atoms held, in a cell of 1.67 nm² by 25 Å, with a dipole correction. Its k-mesh is 2×2 shifted for structures and 2×2 shifted for energies, which are extrapolated from a Gaussian smearing of 0.2 eV. Each energy had a search for lower electronic states. rev-vdW-DF2's also tested for a magnet, and the other methods have spin only where it found one. Wavenumbers are with the slab held still, so by the reduced mass the stretch of a bond to one of its atoms is too low, by up to about half where that atom is much the lighter. Reactants and products are each at their lowest found, and apart, from runs that aren't among those timed here. For a metal complex that any cycle doses, a whole silane, H2, O2, O3 and N2O, that is only among the forms in which it lands from the gas. Free molecules and solids were relaxed in rev-vdW-DF2 too, in cells and meshes of their own, and each method has one cutoff for them and the slab. Atoms count as bonded within 1.22 times the sum of their covalent radii plus 0.1 Å, and hollows of different stacking aren't told apart.", "search": "The learned potential PET-MAD began 64 scans, and refined the lowest, which it also tried at 24 other places. Another learned potential climbed from 32 copies of the lowest tops. DFT tried 3 of the lowest paths, and a lower one may exist. Moves between sites and conformers are taken to be faster than the step. One calculator jumped between all these structures, which is the likely cause of any warning on its trajectory's energy.", "known_errors": ["Against 15 barriers of small molecules on Ru, Rh, Ir and NiAl, derived from measurements (three are those of functionals that match molecular beams, one of them RPBE), the mean absolute error was 0.41 eV (46% of the mean size) in rev-vdW-DF2, 0.50 (55%) in r²SCAN+rVV10, 0.35 (39%) in optB88-vdW and 0.16 (18%) in RPBE. On average rev-vdW-DF2 put the 7 from the gas 0.56 eV (77%) too low, the 5 splittings on the surface 0.29 eV (31%) too low and the 3 recombinations 0.28 eV (22%) too high. In rev-vdW-DF2, 29 differences between them of over 0.2 eV (0.87 on average) were 58% off, and 86% had the right sign. So rev-vdW-DF2 missed our pass mark (0.2 eV and 25%, with differences under 50% off and 85% right in sign). RPBE met it. Trends between faces are barely tested. No measured case had a halogen, a precursor or a large ligand, or was on Mo or a silicide.", "In all 26 whole reactions that were checked against tabulated enthalpies (of metal halides, carbonyls and RuO₄), all four methods put the way from the gaseous precursor to the film too far uphill, by a mean 1.6 to 1.9 eV a molecule (47% to 57% of the mean size). Their spread doesn't show this error, and how it's shared among the steps is unknown.", "A random 162 steps were searched again on PET-MAD alone, about three times as hard and from another seed. In rev-vdW-DF2 its top was over 0.1 eV lower (about 14% of a typical barrier) in 24, and that much higher in 11. Only 10 of the lower ones were converged saddles that lead to the products, and those were at most 0.5 eV lower.", "As a test of the program alone, VASP made r²SCAN+rVV10 single points on the same structures for 1099 steps of smaller fragments without spin. Its barriers differed from our DFT code's by a mean 0.004 eV (0.6% of their mean size), and by at most 0.03."], "outcome": "The top is a saddle that was converged on DFT's forces, with a negative curvature along its mode. DFT relaxations from its two sides gave the structures before and after it. Those could stop at 0.05 eV/Å, so either may be a shelf and no true minimum.", "top_above_the_reactants_eV": {"rev-vdW-DF2": 0.01, "r²SCAN+rVV10": 0.0, "optB88-vdW": -0.02, "RPBE": -0.04, "range": "0.05 eV, of values near zero (0.03 eV without RPBE)"}, "top_above_the_free_molecule_eV": {"rev-vdW-DF2": -4.54, "r²SCAN+rVV10": -5.06, "optB88-vdW": -4.33, "RPBE": -2.25, "range": "2.81 eV, 69% of their mean size (0.73 eV without RPBE)", "signs": "agree"}, "reaction_energy_eV": {"rev-vdW-DF2": -1.69, "r²SCAN+rVV10": -1.85, "optB88-vdW": -1.55, "RPBE": -1.5, "range": "0.35 eV, 21% of their mean size (0.30 eV without RPBE)", "signs": "agree"}, "rates": {"about": "By transition-state theory, at kT/h over the highest in free energy of the top and the two sides, with no tunnelling, diffusion or count of equivalent paths. Where two fragments meet, a constant is per site, and is to be multiplied by both coverages. The adsorbate's atoms vibrate harmonically on a rigid slab, with imaginary modes and those under 50 cm⁻¹ raised to that, which understates the entropy of what is loosely bound.", "°C": [200, 300, 400], "forward": {"rev-vdW-DF2_zero_point_change_to_the_top_eV": 0.0, "rev-vdW-DF2_prefactor_over_the_top_at_300_°C_per_s": "4.1e+12", "log10_rate_constant_per_s": {"rev-vdW-DF2": [12.4, 12.5, 12.5], "r²SCAN+rVV10": [12.5, 12.6, 12.6], "optB88-vdW": [12.8, 12.8, 12.7], "RPBE": [13.0, 13.0, 12.9], "range": [0.6, 0.5, 0.4], "range_without_RPBE": [0.4, 0.3, 0.2]}}, "backward": {"rev-vdW-DF2_zero_point_change_to_the_top_eV": 0.05, "rev-vdW-DF2_prefactor_over_the_top_at_300_°C_per_s": "2.2e+13", "log10_rate_constant_per_s": {"rev-vdW-DF2": [-5.4, -2.1, 0.3], "r²SCAN+rVV10": [-7.0, -3.4, -0.9], "optB88-vdW": [-3.6, -0.6, 1.5], "RPBE": [-2.9, 0.1, 2.1], "range": [4.1, 3.5, 3.0], "range_without_RPBE": [3.4, 2.8, 2.4]}}, "from_the_gas": {"about": "Of an ideal gas that is trapped at every collision, and then either leaves or takes this step, on 15 sites a nm².", "collisions_per_site_and_s_at_10_Pa": [5300.0, 4900.0, 4500.0], "log10_chance_per_collision": {"rev-vdW-DF2": [0.0, 0.0, 0.0], "r²SCAN+rVV10": [0.0, 0.0, 0.0], "optB88-vdW": [0.0, 0.0, 0.0], "RPBE": [0.0, 0.0, 0.0], "range": [0.0, 0.0, 0.0], "range_without_RPBE": [0.0, 0.0, 0.0]}}}, "in_rev-vdW-DF2": {"apart": {"MoH2Cp2*": "Mo to 6 Mo; C to 1 Mo (×3); C to 3 Mo (×2); C to 2 Mo; H to 1 Mo (×2)", "MoH2(Cp)*": "Mo to 6 Mo; C to 1 Mo (×2); C to 3 Mo (×2); H to 1 Mo (×3); H to 2 Mo", "(Cp)*": "C to 1 Mo (×4); C to 2 Mo"}, "along_the_path": {"before": {"eV_against_the_top_on_the_structures_mesh": -0.01, "parting_Mo1–C6_Å": 2.58, "bonded": "Mo to 6 Mo; C to 1 Mo (×3); C to 3 Mo (×2); C to 2 Mo; H to 1 Mo (×2)"}, "top": {"eV_against_the_top_on_the_structures_mesh": 0.0, "parting_Mo1–C6_Å": 2.85, "bonded": "Mo to 6 Mo; C to 1 Mo (×4); C to 2 Mo (×2); H to 1 Mo (×2)"}, "after": {"eV_against_the_top_on_the_structures_mesh": -0.87, "parting_Mo1–C6_Å": 4.07, "bonded": "Mo to 6 Mo; C to 1 Mo (×2); C to 2 Mo (×3); H to 2 Mo; H to 1 Mo"}}, "at_the_top": {"bonds_to_the_slab_Å": {"Mo1–Mo(s)": [2.67, 2.83, 3.0, 3.1, 3.2, 3.26], "C2–Mo(s)": [2.17], "C4–Mo(s)": [2.46], "C6–Mo(s)": [2.19], "C8–Mo(s)": [2.33, 2.45], "C10–Mo(s)": [2.42, 2.53], "C18–Mo(s)": [2.56], "H22–Mo(s)": [1.84], "H23–Mo(s)": [1.92]}, "own_bonds_Å": {"C2–C4": 1.45, "C4–C6": 1.49, "C6–C8": 1.49, "C2–C10": 1.46, "C8–C10": 1.52, "Mo1–C12": 2.42, "Mo1–C14": 2.4, "C12–C14": 1.42, "Mo1–C16": 2.35, "C14–C16": 1.42, "Mo1–C18": 2.3, "C16–C18": 1.44, "Mo1–C20": 2.34, "C12–C20": 1.42, "C18–C20": 1.44, "Mo1–H22": 1.84, "Mo1–H23": 1.82}, "bader_charge_e": -1.43, "bader_charges_e": {"Mo1": 0.82, "C2": -0.2, "C4": -0.24, "C6": -0.25, "C8": -0.3, "C10": -0.29, "C12": -0.11, "C14": -0.09, "C16": -0.13, "C18": -0.23, "C20": -0.11}, "work_function_eV": {"clean": 4.46, "with_it": 3.72}, "d_band_centre_of_the_bonded_atoms_when_clean_eV": -0.19, "largest_move_of_a_slab_atom_Å": 0.25, "wavenumbers_cm-1": "19 52 70 93 100 120 131 151 190 241 280 289 311 329 382 431 498 541 545 571 578 594 680 705 725 735 765 794 808 816 836 846 858 876 881 899 927 945 956 988 991 1006 1037 1050 1093 1098 1117 1139 1173 1200 1227 1267 1281 1320 1350 1381 1398 1406 1476 2869 2879 2946 3005 3030 3074 3088 3127 3148 3152", "structure_Å": "Mo1 0.00 0.00 1.20; C2 -4.54 2.16 2.13; H3 -5.04 2.92 2.73; C4 -3.12 2.11 1.86; H5 -2.42 2.82 2.33; C6 -2.73 0.68 1.67; H7 -2.10 0.21 2.43; C8 -3.99 -0.03 1.33; H9 -4.05 -1.08 1.64; C10 -5.13 0.92 1.65; H11 -6.05 0.52 2.12; C12 -0.03 0.25 3.61; H13 -0.94 0.43 4.18; C14 0.82 1.26 3.08; H15 0.68 2.33 3.16; C16 1.91 0.62 2.42; H17 2.75 1.14 1.96; C18 1.71 -0.80 2.51; H19 2.47 -1.58 2.30; C20 0.50 -1.01 3.26; H21 0.08 -1.98 3.52; H22 -0.32 1.81 1.08; H23 -1.05 -1.48 1.30; Mo(s) -0.65 -0.67 -1.47; Mo(s) 1.74 0.69 -1.40; Mo(s) -2.64 0.86 -0.51; Mo(s) -0.24 2.31 -0.69; Mo(s) 1.92 -1.44 0.04; Mo(s) -0.50 -2.83 0.04; Mo(s) -4.66 2.65 0.02; Mo(s) -5.02 -0.36 -0.73; Mo(s) -7.03 1.23 0.01"}}, "notes": ["Whatever has over nine atoms other than H is in a wider cell than the rest. Each energy is taken against its own cell's clean slab.", "In RPBE the top lies below the reactants or the products, so the barrier is only the rise to the higher of those."], "doubts": ["Some of these results are doubtful; see the notes after them."], "notes_on_the_results": {"doubts": ["MoH2Cp2* has a ring that lies on the slab, and holds its Mo by only one carbon, so it's well on the way to splitting.", "On a rigid slab the saddle has no imaginary mode, so its lowest one is left out of the rates.", "On PET-MAD the molecule broke as it landed in 18 of 112 tries, so it probably also has a faster way to split than this one."]}, "run_times": ["a search for a fragment's poses with the learned potential PET-MAD (122 atoms): 1,407 s on 16 vCPUs (AMD EPYC).", "a search for a step's saddles with the learned potential PET-MAD (122 atoms): 2,037 s on 16 vCPUs (Intel Xeon).", "rev-vdW-DF2 search for a saddle and its ends in our DFT code, with the learned potential PET-MAD choosing the steps, 2 runs (122 atoms): 1,395 to 8,351 s each on 16 vCPUs (Intel Xeon).", "rev-vdW-DF2 relaxation of a slab in our DFT code (99 atoms): 82 s on 16 vCPUs (AMD EPYC).", "rev-vdW-DF2 single point on a slab in our DFT code, with a search for lower electronic states, 3 runs (99 to 122 atoms): 57 to 1,918 s each on 16 vCPUs (AMD EPYC, Intel Xeon).", "r²SCAN+rVV10 single point on a slab in our DFT code, with a search for lower electronic states, 2 runs (99 to 122 atoms): 197 to 399 s each on 16 vCPUs (AMD EPYC).", "optB88-vdW single point on a slab in our DFT code, with a search for lower electronic states, 2 runs (99 to 122 atoms): 90 to 189 s each on 16 vCPUs (AMD EPYC, Intel Xeon).", "RPBE single point on a slab in our DFT code, with a search for lower electronic states, 2 runs (99 to 122 atoms): 51 to 72 s each on 16 vCPUs (AMD EPYC, Intel Xeon).", "searches for saddles and their ends with a learned potential, and not DFT (122 atoms): 32 s on one shared H100.", "rev-vdW-DF2 force constants of an adsorbate by finite differences in our DFT code, 4 runs (122 atoms): 1,032 to 2,925 s each on 16 vCPUs (AMD EPYC, Intel Xeon)."]}